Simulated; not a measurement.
{"formula": "NaPSe4", "space_group": "Ama2", "property": "refractive index and optical absorption", "method": {"name": "r²SCAN+rVV10 by independent particles, moved to HSE06's gap, without excitons, local fields, phonons or spin–orbit coupling", "program": "dft", "known_error": "In our tests on 54 crystals with direct gaps over 1.2 eV, it missed the refractive index measured below the gap by 3% on average, while Abbe numbers were about a quarter too high, and absorption near the edge was often only half the measured."}, "notes": ["Local fields would lower the index and the absorption most for light polarised perpendicular to its layers. In our tests on four layered semiconductors, that index less the one within the layers was 0.2 to 0.6 too high, so a large birefringence may be half the real one, and a small one many times too small or of the wrong sign.", "Coordinates of k are in the reciprocal axes of the conventional cell."], "caution": "The crystal's structure or ground state is in some doubt; see the notes after the results.", "structure": {"cell": {"a": 8.491, "b": 11.039, "c": 6.908}, "sites": [["Na", "4a", 0, 0, 0], ["P", "4b", 0.25, 0.0715, 0.4682], ["Se", "4b", 0.25, 0.0959, 0.7784], ["Se", "4b", 0.25, 0.3697, 0.8811], ["Se", "8c", 0.0591, 0.1722, 0.3173]], "relaxed_in": "r²SCAN+rVV10", "starting_structure": "a calculated one from the Alexandria database"}, "values": {"refractive_index_at_long_wavelengths": 4.17, "electronic_permittivity": 22.6, "refractive_index_at_589_nm": 2.38, "refractive_index_at_589_nm_by_polarisation": {"along a": 1.12, "along b": 3.41, "along c": 2.62}, "birefringence_at_long_wavelengths": 4.988, "birefringence_at_589_nm": 2.291, "abbe_number": null, "onset_of_direct_absorption_at_1_per_μm_eV": 0.86, "onset_above_band_gap_eV": 0.06, "onset_of_direct_absorption_at_10_per_μm_eV": 0.88, "direct_absorption_at_589_nm_per_μm": 31, "efficiency_of_an_ideal_solar_cell_0.5_μm_thick_by_direct_absorption_percent": 24.6}, "ground_state": {"method": "r²SCAN+rVV10", "program": "dft", "energy_above_hull_meV_per_atom": 105, "magnetic_order": "none"}, "notes_on_the_results": {"notes": ["Every transition is moved up by 0.29 eV, which makes the least direct gap 0.86 eV, as in HSE06. The band gap in HSE06 is 0.80 eV, and without phonons nothing is absorbed between the two.", "The transition across r²SCAN+rVV10's least direct gap, at a point near k = (0.47, 0.02, 0), is allowed: its Kane energy 2|p|²/m is 4.31 eV, as a mean over polarisations (13 along a, 0.00 along b and 0.01 along c).", "Some polarisation reaches 1 per μm at 0.86 eV, and at 1.95 eV all of them do, a spread of 1.09 eV. By axis, it is first reached at 0.86 eV along a, 1.07 eV along b and 1.95 eV along c.", "Up to 8 eV, the mean ε₂, smoothed by 0.1 eV, has peaks of 60 at 1.0 eV, 5.9 at 2.5 eV, 5.2 at 3.6 eV and 6.5 at 5.2 eV.", "Light of 589 nm lies above the direct gap, so the index there is the real part of a complex one, which we haven't tested and which can change fast with the wavelength. The mean index doesn't rise from 656 nm to 486, where it is 2.31 and 2.13, so it has no Abbe number.", "The mean indices, the absorption, its onsets and the efficiency are from n and k averaged over the three principal polarisations, whose permittivities are the eigenvalues of the complex tensor. The electronic permittivity is the mean of those eigenvalues in the static limit, and so needn't be the mean index squared. At 589 nm the three polarisations have indices of 1.12, 2.62 and 3.41, and coefficients 4πk/λ of 88, 1.3 and 2.4 per μm. Where the polarisations differ much, a real film or powder can be far from their mean, depending on its grains' size and orientation. For the first polarisation, ε₁ is negative, and a flat face would reflect 79% of the light, so the coefficient says how fast light dies away inside the crystal, and not how much of a beam is absorbed. Strong transitions at lower photon energies push at least one polarisation's ε₁ near or below zero there. Local fields and those transitions' lifetimes would move and weaken that resonance, so the values at this wavelength are only rough.", "Sunlight (AM1.5G) offers 54.8 mA/cm² above the band gap of 0.80 eV, of which a film 500 nm thick on a mirror, with no reflection at its front, absorbs 52.2 by direct transitions. With only the radiative loss of a perfect absorber with that gap, a film's efficiency would be 24.6%.", "The onsets share the error of HSE06's gap. In our tests on 27 semiconductors to which it gave under 1 eV, HSE06 missed the measured gap by 0.2 eV on average.", "The remaining notes are on the crystal's structure and ground state.", "At its size, the gap in r²SCAN+rVV10 is typically 20 to 40% too narrow, by our tests, and can be under half the real one."]}, "run_times": {"this_property": ["HSE06 single point with band energies (12 atoms, 48 k-points, bands at 7 k-points): 62 s on 16 vCPUs (Intel Xeon).", "r²SCAN+rVV10 single point with independent-particle optics (12 atoms, 128 k-points, 64-point k-mesh for the optics, 137 bands, k·p interpolation between the k-points): 2.2 min on 4 vCPUs (Intel Xeon).", "r²SCAN+rVV10 single point with independent-particle optics (12 atoms, 128 k-points, 1 k-point for the optics, 19 empty bands): 84 s on 4 vCPUs (Intel Xeon).", "Together these used 31 vCPU-minutes."]}}